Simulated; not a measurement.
{"film": "amorphous Ga–Zn oxide (Ga:Zn = 1:5)", "defect": "two H in an oxygen vacancy", "method": "Plane-wave PAW DFT in VASP 6.6.1, with the potentials In_d, Ga_d_GW, Zn, O and H, at 450 eV, in a periodic amorphous cell of about 72 metal atoms, made self-consistent at the one k-point (¼, ¼, ¼). Each run begins with a rough one in PBEsol, which in a charged cell gives a BRMIX warning, as it starts from neutral atoms. Every run is a single point at a structure that r²SCAN relaxed in our DFT code, in a cell that a learned potential had quenched. A defect's structure is a minimum from a search about one site. It needn't be the lowest there, nor its charge the stable one. The cell has one defect for about 100 O, and a uniform background cancels any charge. Its O are matched to the perfect film's by the least movement, which also names any vacant site, and a distance from the defect is from the nearest of that site and its H. r²SCAN and LAK are meta-GGAs, and HSE06 is a screened hybrid. A shift is a core electron's binding energy, as XPS sees it, less its element's mean in the perfect cell. An initial-state shift has no hole, and is that of the depth of r²SCAN's 1s level, for the metals too. A shift with the hole comes from the cost in total energy of taking an electron from one atom's O 1s, In 3d, Ga 2p or Zn 2p shell and out of the cell, while the valence electrons relax, without spin, and the atoms and the other core electrons are held. That cost less the 1s level's depth is set against its mean over eight O, or two atoms of that metal, drawn at random from the perfect cell, and the difference is added to the initial-state shift. A defect's cell is aligned with the perfect one on the levels of the half of the atoms that lie furthest from the defect. The atoms described are any hydroxyl's O, the nearest metal to any H on metal and, where electrons are trapped, the nearby metal or pair of metals whose spheres gain most s electrons in r²SCAN. Beside an H, those must also match the metals that hold the electrons in our DFT code. If that leaves no O or no metal, the most changed one is added, which is that within 4 Å whose 1s level the defect moves most, up or down. In, Ga and Zn count as bonded to O within 2.65, 2.35 and 2.5 Å, and to H within 2.45, 2.2 and 2.25, and H to O within 1.3.", "film's_making": "The film is modelled by 7 cubic, periodic and stoichiometric cells of 150 atoms, with no surface and no hydrogen of their own. A learned potential cooled each from a melt, at 30 K/ps from 1,900 to 700 K, at no pressure. Most compositions were cooled more slowly, but those like this one then tend to crystallise. 1 more of this film's cells was dropped for beginning to crystallise. r²SCAN relaxed the cells to zero pressure, though a cube keeps a shear stress of about 1 GPa, and aged them: it put a vacancy (neutral, and +2) or a proton at each O, or a hydride beside each metal atom, relaxed, undid that and relaxed again, and kept any form that was over 0.04 eV lower with no O–O or metal–metal bond. A wider search can still find lower ones. A sputtered or ALD film isn't made so, and its structure may differ.", "known_errors": "An initial-state shift can have the wrong sign beside a defect: in our first 450 or so defects, r²SCAN's hole added 0.4 to 1.0 eV at a hydroxyl, and took 0.3 to 1.0 eV from a metal with trapped electrons, 0.2 ± 0.1 from a hydride's metal and 0.1 ± 0.2 from an O beside a vacancy. Beside a charged defect that was alone, with no free carriers, the shifts would be roughly 0.2 eV higher for each positive charge and lower for each negative one, which can be 100% of them, and that isn't added. The few drawn atoms leave the zero of the shifts with a hole unsure by about 0.04 eV, or 8% of a shift of 0.5 eV. In five defects' cells, a cutoff of 600 eV or four k-points moved r²SCAN's shifts by at most 0.01 eV, or 2% of their mean size. Between gases, such shifts were within about 5% of those of PySCF with all electrons, though each metal had only two or three gases. No larger cell was tried, and no second code has repeated a film.", "lab_check": "Against hydroxyls' measured O 1s shifts in eight crystalline hydroxides and oxyhydroxides, r²SCAN's were 14% (0.16 eV) off on average, mostly too small, which passes our bar of 25%. LAK's and HSE06's were 12% off. In amorphous InGaZnO₄, ZnGa₂O₄ and ZnAl₂O₄, seven separations of O 1s from a metal's line, less the same in that metal's own oxide, were 92% (0.23 eV) off in r²SCAN, which misses that bar, though the sources themselves scatter by 0.1 to 0.3 eV. The shifts of metal–metal bonds in GaSe and InSe had the right sign and were 33% too small, but are too few for a test. No shift at a vacancy or a hydride was checked.", "series": "XPS shifts: pairs of H in oxygen vacancies in amorphous Ga–Zn oxide (Ga:Zn = 1:5)", "cell": {"name": "cell 6, site 100", "atoms_with_no_defect": "Ga12 Zn60 O78", "side_Å": 12.24, "film's_density_g/cm³": 5.27}, "charge": "+2", "hydrogen_is": "one H on metal and a hydroxyl", "metals_about_the_vacant_site_in_the_perfect_film": "GaZn3", "atoms_within_4_Å_of_the_defect_or_described_below,_by_their_numbers_in_this_cell,_xyz_in_Å": "the vacant site: 0.17 -0.25 -0.29; H 149: 0.00 0.00 0.00; H 150: 2.50 -2.05 -3.68; O 81: 2.23 -2.45 -2.83; Ga 3: -1.45 -0.53 -0.56; Zn 22: 0.12 1.31 1.12; Zn 51: 0.99 -1.02 -2.12; O 108: 3.18 -1.25 -5.61; O 145: 2.32 -0.72 -0.71; Zn 30: 1.59 -1.76 0.70; Zn 49: 2.79 -3.13 -5.84; Zn 21: 1.20 -4.06 -3.13; Zn 14: 3.77 -1.74 -1.54; O 139: -1.03 -1.72 -1.92; O 110: 4.37 -3.52 -4.63; O 116: 4.44 -0.54 -2.94; O 140: 0.45 -0.49 -3.89; O 130: 1.93 1.17 1.64; O 85: -2.42 0.91 -1.06; Zn 67: 5.13 -1.48 -4.59; O 148: -2.46 -1.24 0.79; O 133: 0.14 -3.01 0.55; Zn 29: 1.34 -0.61 -5.98; O 134: 1.31 -4.36 -5.18; Zn 42: 4.41 -4.22 -2.73; O 120: -0.41 3.04 0.33; O 121: -1.22 1.31 2.59; Zn 38: 3.57 0.90 -4.13; O 124: 2.76 -5.27 -2.69; Zn 40: -1.31 2.78 -1.49; Zn 55: 3.41 0.51 0.56; Zn 43: -2.34 -0.40 2.61; O 84: 0.10 2.33 -2.80; O 111: 1.90 -1.48 2.69; Zn 25: -1.71 -3.06 0.98; O 104: 1.89 1.28 -5.15; O 146: 5.07 -3.15 -1.27; O 78: 0.35 -2.17 5.54; Ga 6: 1.95 0.30 3.24; Zn 63: -1.34 -1.14 -3.83", "atoms": [{"line": "O 1s of atom 81", "is": "a hydroxyl's O", "neighbours_(and_how_many_O_each_metal_has)": "Zn at 1.94 Å (4 O), Zn at 2.02 Å (4 O), Zn at 2.12 Å (4 O); H at 0.975 Å", "from_the_defect_Å": 0.97, "in_the_perfect_film": "Zn at 1.85 Å (4 O), Zn at 2.01 Å (4 O), Zn at 2.04 Å (4 O), Zn at 2.07 Å (4 O)", "moved_from_there_Å": 0.14, "initial-state_shift_in_r²SCAN_eV": 1.01, "of_which_the_change_from_the_perfect_film_eV": 1.45, "shift_with_the_hole_eV": {"r²SCAN": 1.81, "LAK": 1.94, "HSE06": 1.83}}, {"line": "Ga 2p of atom 3", "is": "the nearest metal to an H on metal", "neighbours": "O at 1.81, 1.83 and 1.86 Å; H at 1.64 Å; nearest metal Zn at 2.88 Å", "from_the_defect_Å": 1.64, "in_the_perfect_film": "O at 1.81, 1.82, 1.84 and 1.85 Å; nearest metal Zn at 2.85 Å", "moved_from_there_Å": 0.23, "initial-state_shift_in_r²SCAN_eV": 0.32, "of_which_the_change_from_the_perfect_film_eV": 0.88, "shift_with_the_hole_eV": {"r²SCAN": 0.13, "LAK": 0.14, "HSE06": 0.14}}], "other_atoms_within_4_Å": {"columns": "the atom (and its neighbours), its distance from the defect in Å, its initial-state shift in r²SCAN, and the change in that from the perfect film, in eV", "rows": ["Zn 22 (3 O and 1 H, was 4 O) 1.73 0.62 0.74", "Zn 51 (4 O) 2.15 0.73 0.59", "O 108 (Zn4, was Zn5) 2.20 -0.31 0.19", "O 145 (Zn4) 2.24 0.41 0.77", "Zn 30 (4 O, was 5 O) 2.30 0.17 0.34", "Zn 49 (4 O) 2.43 -0.33 -0.02", "Zn 21 (4 O) 2.46 0.28 -0.14", "Zn 14 (4 O) 2.50 0.29 0.61", "O 139 (GaZn3, was GaZn2) 2.50 0.60 0.97", "O 110 (GaZn3) 2.56 0.04 0.21", "O 116 (Zn4) 2.57 0.02 0.18", "O 140 (GaZn3, was GaZn2) 2.59 0.11 0.33", "O 130 (GaZn2) 2.79 -0.06 0.14", "O 85 (GaZn3) 2.80 -0.18 0.11", "Zn 67 (5 O) 2.83 0.14 0.09", "O 148 (GaZn3) 2.86 0.13 0.25", "O 133 (GaZn2) 2.88 -0.41 0.08", "Zn 29 (5 O, was 4 O) 2.95 -0.10 -0.14", "O 134 (Zn4, was Zn5) 3.00 0.18 0.00", "Zn 42 (4 O) 3.05 0.28 0.22", "O 120 (Zn4) 3.08 0.46 0.09", "O 121 (GaZn3) 3.15 0.16 0.04", "Zn 38 (4 O, was 5 O) 3.17 -0.10 -0.04", "O 124 (Zn4) 3.37 0.09 0.00", "Zn 40 (5 O) 3.41 -0.46 -0.02", "Zn 55 (4 O) 3.44 -0.12 0.28", "Zn 43 (4 O) 3.53 0.21 0.04", "O 84 (GaZn2) 3.60 -0.10 0.08", "O 111 (GaZn3) 3.61 0.51 0.01", "Zn 25 (4 O) 3.61 -0.18 0.03", "O 104 (GaZn3) 3.69 -0.05 -0.10", "O 146 (Zn4) 3.70 0.43 0.14", "O 78 (Zn4) 3.71 -0.34 -0.05", "Ga 6 (4 O) 3.79 -0.12 -0.04", "Zn 63 (4 O) 3.95 0.08 0.39"]}, "initial-state_shifts_in_r²SCAN_of_the_cell's_76_O_other_than_a_hydroxyl's": {"mean_change_from_the_perfect_film_of_the_19_within_4_Å_eV": 0.18, "greatest_eV": {"here": 0.95, "at_the_same_sites_in_the_perfect_film": 0.97}, "number_over_+0.8_eV": {"here": 2, "at_the_same_sites_in_the_perfect_film": 1}}, "rough_addition_to_the_shifts_beside_the_defect_if_it_were_alone,_with_no_background_or_free_carriers,_as_a_point_charge_in_the_film's_calculated_static_permittivity_eV": 0.51, "mean_seconds_for_one_hole_on_16_vCPUs,_with_the_last_two_starting_from_r²SCAN's_orbitals": {"the start in PBEsol": 162, "r²SCAN": 196, "LAK": 376, "HSE06": 1933}, "run_times": ["r²SCAN ground state, with core levels and field gradients, in VASP, 2 runs (150 to 151 atoms): 305 to 452 s each on 16 vCPUs (AMD EPYC, Intel Xeon).", "single points with a core hole in r²SCAN, then LAK, then HSE06, in VASP, 2 runs (151 atoms): 2,289 to 3,047 s each on 16 vCPUs (AMD EPYC).", "LAK ground state, with core levels and field gradients, in VASP (151 atoms): 544 s on 16 vCPUs (AMD EPYC).", "HSE06 ground state, with core levels and field gradients, in VASP (151 atoms): 3,115 s on 16 vCPUs (AMD EPYC)."]}